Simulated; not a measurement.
{"formula": "Sc4RuGa", "space_group": "P4/mmm", "property": "plasma frequency and Fermi velocity", "method": {"name": "r²SCAN", "program": "The DFT code and BoltzTraP2 26.3.1", "known_error": "In our tests on 28 metals, its plasma frequencies missed the measured ones by 13% in the median and were mostly too high, most of all in the magnets Fe and FeSn, at 1.7 and 2.6 times the measured."}, "notes": ["BoltzTraP2 interpolated the bands from 3799 irreducible k-points. The sums over the Fermi surface are at 300 K, without spin–orbit coupling. The plasma frequency is Drude's, unscreened. All electrons are taken to have one mean free path λ, which isn't calculated. Correlations that make electrons heavier are left out.", "These are the figures of the magnetic order that is given, and can change much with that order.", "The remaining notes are on the crystal's structure and ground state.", "r²SCAN can give a metal moments that are too large, or that the real one lacks, and can choose the wrong order."], "values": {"plasma_frequency_eV": 2.44, "rms_fermi_velocity_1e5_m_per_s": 2.35, "resistivity_times_mean_free_path_1e-16_ohm_m2": 21.9, "lowest_plasma_frequency_eV": 0.93, "highest_plasma_frequency_eV": 2.92, "resistivity_times_mean_free_path_along_best_axis_1e-16_ohm_m2": 15.6, "resistivity_times_mean_free_path_along_worst_axis_1e-16_ohm_m2": 117}, "structure": {"cell": {"a": 3.275, "c": 11.238}, "sites": [["Sc", "2g", 0, 0, 0.3431], ["Sc", "2h", 0.5, 0.5, 0.1339], ["Ru", "1a", 0, 0, 0], ["Ga", "1d", 0.5, 0.5, 0.5]], "relaxed_in": "r²SCAN", "starting_structure": "a calculated one from the Alexandria database"}, "ground_state": {"method": "r²SCAN", "program": "dft", "energy_above_hull_meV_per_atom": 74, "magnetic_order": "antiferromagnetic"}, "notes_on_the_results": {"notes": ["The plasma frequency is 2.92 eV in the ab plane and 0.93 along c, with a root mean square of 2.44. On their own k-mesh, these sums have 0.83 states per eV and atom at the Fermi level.", "The resistivity times λ is 15.6 × 10⁻¹⁶ Ω m² in the ab plane and 117 along c, with a harmonic mean of 21.9."]}, "run_times": {"this_property": ["r²SCAN single point with band energies, 16 runs (12 atoms, 512 k-points, spin-polarised): from 18 s (bands at 56 k-points) to 56 s (bands at 760 k-points) on 16 vCPUs (AMD EPYC), summing to 11 min.", "BoltzTraP2, band interpolation and Boltzmann transport, 5 runs (12 atoms, 14 bands): from 6 s (56 irreducible k-points) to 19 s (1,470 irreducible k-points) on 4 vCPUs (AMD EPYC), summing to 46 s.", "BoltzTraP2, band interpolation and Boltzmann transport (12 atoms, 14 bands, 3,799 irreducible k-points): 1.7 min on 32 vCPUs (AMD EPYC).", "Together these used 3.9 vCPU-hours."]}}